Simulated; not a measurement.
{"formula": "Sr5Al2Sb6", "space_group": "Pnma", "property": "point defect", "of": {"defect": "Se on Sb's site", "site": ["Sb", "8d", 0.1731, 0.5557, 0.1703]}, "method": {"name": "DD-RSH-CAM supercell at one k-point, with the atoms held where r²SCAN+rVV10 left them after a search in PBEsol, and corrected for its size", "program": "VASP 6.6.1, with our DFT code for the band gap and the permittivities, and pydefect 0.10.1 for the correction", "known_error": "Seventeen donors' levels were 0.19 eV from measured ones on average, but the six deeper than 0.1 eV were 0.4 off and the worst 1.7."}, "notes": ["Only the nearest neighbours are listed, so longer bonds may be left out.", "The remaining notes are on the crystal's structure and ground state.", "Without spin–orbit coupling, a narrow gap in r²SCAN+rVV10 of a compound of Sb, Te, Hg or Tl can be too wide as well as too narrow."], "caution": "Some of these results are doubtful; see the notes after them.", "values": {"host_band_gap_eV": 1.29, "stable_charges": [1, 0], "further_charges_may_be_stable": true, "transition_levels": [{"charges": "+1/0", "above_valence_band_eV": null, "below_conduction_band_eV": null}]}, "structure": {"cell": {"a": 12.142, "b": 10.366, "c": 13.404}, "sites": [["Sr", "4c", 0.1618, 0.25, 0.1862], ["Sr", "8d", 0.0804, 0.0257, 0.763], ["Sr", "8d", 0.1688, 0.0212, 0.4648], ["Al", "4c", 0.3114, 0.25, 0.799], ["Al", "4c", 0.4216, 0.25, 0.5665], ["Sb", "4c", 0.1491, 0.25, 0.9359], ["Sb", "4c", 0.3549, 0.25, 0.3779], ["Sb", "4c", 0.4542, 0.25, 0.1213], ["Sb", "4c", 0.5018, 0.25, 0.9095], ["Sb", "8d", 0.1731, 0.5557, 0.1703]], "relaxed_in": "r²SCAN+rVV10", "starting_structure": "a calculated one from the Materials Project"}, "ground_state": {"method": "r²SCAN+rVV10", "program": "our DFT code", "energy_above_hull_meV_per_atom": 0, "magnetic_order": "none"}, "notes_on_the_results": {"notes": ["Charges from +1 to −1 were calculated, in a supercell of 52 atoms whose images lie 10.4 Å apart. There, at one mean-value k-point, away from Γ, VASP relaxed 13 defect structures with PBEsol, and then, with r²SCAN+rVV10, the best at each charge that the defect held. A relaxation stops, often at its first step in the second functional, once it is predicted to gain under 4 meV more in the first or 8 meV in the second, and that gain is counted. One that runs out of steps may have up to 50 meV left. The size correction (after Kumagai and Oba) uses a static permittivity of 16 to 21 by axis. Of three sites it is on the one that is lowest at a charge of +1, by 0.53 and 0.80 eV in PBEsol. Its other charges were started only there, and on another site its levels may differ. Of the five sites that Sb has, only three were calculated.", "VASP then ran DD-RSH-CAM on three of the defect's structures and on the perfect cell, with the atoms held. Those are the states that were stable in r²SCAN or might become so, and the hybrid hasn't tested any other charge. The valence-band top is the perfect cell's highest level, moved by r²SCAN's step from its k-point to the true top, and the gap of 1.3 eV is DD-RSH-CAM's by our DFT code. These values leave out spin–orbit coupling, which narrows the ground state's gap by 0.07 eV. DD-RSH-CAM's share of exact exchange falls from 100% at short range to 9% at long range, which is the inverse of the crystal's electronic permittivity, and is half way between at 0.4 Å.", "As the Fermi level rises through the gap, the defect's charge goes from +1 to 0. (+1/0) isn't settled: at a charge of 0, the study in r²SCAN, with self-interaction taken out, traps its electron, and the hybrid binds it less than that study does, and by under 0.6 eV if at all, on a structure from that study. It isn't known whether the defect can turn negative.", "Counting from the valence-band top, the study from r²SCAN+rVV10's energies, in HSE06's gap of 1.3 eV, has (+1/0) at 0.97 eV. That puts (+1/0) 0.33 eV below HSE06's conduction-band bottom. That study's energy at a charge of 0 isn't plain r²SCAN's, whose self-interaction tends to spread a carrier. The trapped electron's energy is taken from its orbital, as calculated in the same structure without that carrier. Not all of that study's levels are settled.", "At a charge of +1, it has 2 Al at 2.54 to 2.64 Å and 2 Sr at 3.15 to 3.21 Å, where Sb had 2 Al at 2.66 to 2.70 Å and 2 Sr at 3.18 to 3.22 Å.", "With self-interaction taken out, the study in r²SCAN traps an electron 0.33 eV from the conduction-band bottom, at a charge of 0. Methods can differ by half an eV or more on such a carrier, even on one structure.", "These further numbers aren't settled. A state at a charge of 0 isn't counted, since a carrier is bound less than in r²SCAN with its self-interaction taken out. If it is counted, then by DD-RSH-CAM's own states, at +1, 0 and −1, (+1/0) lies 0.05 eV below the conduction-band bottom. The energy of so spread an electron depends on the cell. At its one k-point, the perfect crystal's lowest empty level lies 0.28 eV above the conduction-band bottom, and the electron gains up to 0.15 eV by exchange with itself.", "No starting structure put a second electron into the first one's distortion, so a state with two may lie lower than any here, which would deepen its level or add one.", "Another form of this crystal is 2 meV per atom lower, so this one may be unstable to a distortion that this supercell can't hold."]}, "run_times": {"this_property": ["Our DFT code, r²SCAN DFPT permittivity and Born charges with their ground state (52 atoms, 3×3×3 k-mesh, further k-points of its own for the field's response): 6.2 min on 16 vCPUs (AMD EPYC).", "Our DFT code, RPA@r²SCAN dielectric matrix at one q-point with its ground state (52 atoms, 1 k-point, 7,038 empty bands, 100 eV screening cutoff): 23 min on 16 vCPUs (AMD EPYC).", "Our DFT code, DD-RSH-CAM single point (52 atoms, 4 k-points): 10 min on 32 vCPUs (AMD EPYC).", "Our DFT code, DD-RSH-CAM's screened stand-in single point with band energies (52 atoms, 4 k-points, bands at 2 k-points): 58 min on 32 vCPUs (Intel Xeon).", "Our DFT code, r²SCAN single point, 2 runs (52 atoms): 15 s (8 k-points) and 30 s (24 k-points) on 16 vCPUs (AMD EPYC).", "Our DFT code, r²SCAN single point with band energies, 4 runs (52 atoms): from 29 s (3×3×3 k-mesh, bands at 4 k-points) to 73 s (8 k-points, bands at 43 k-points) on 16 vCPUs (AMD EPYC), summing to 3.2 min.", "Our DFT code, HSE06 single point with band energies (52 atoms, 4 k-points, bands at 2 k-points): 38 min on 32 vCPUs (AMD EPYC).", "Our DFT code, r²SCAN DFPT Γ-point phonons, permittivity and Born charges with their ground state (52 atoms, 3×3×3 k-mesh, further k-points of its own for the field's response): 17 min on 16 vCPUs (AMD EPYC).", "pydefect, finite-size charge corrections, 21 runs: 2 to 4 s each on 4 vCPUs (AMD EPYC), summing to 56 s.", "Its runs, timed or not, include those on the perfect crystal, and the semilocal search for the defect's structures."]}}